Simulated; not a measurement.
{"fragment": "CH2CNC", "formula": "C3H2N", "face": "Ir(111)", "about": "Part of a network of reactions for the thermal atomic layer deposition of Ir on itself. The slab was cut from the crystal at rev-vdW-DF2's lattice (a = 3.859 Å), and is 11.1 Å thick, with its lowest 67% of atoms held. In rev-vdW-DF2's tests of this slab with Cl, CO and an adatom, a finer k-mesh than the energies' moved an energy of adsorption by up to 0.02 eV (1.0%), a wider cell (where the site was the same) by 0.05 eV (2.3%), and more held layers by 0.06 eV (2.9%), where the percentages are of those energies' mean size.", "method": "Plane-wave PAW DFT. rev-vdW-DF2 made the structures and vibrations, from starts that learned potentials proposed, and r²SCAN+rVV10, optB88-vdW and RPBE are single points on those structures. optB88-vdW is close kin to rev-vdW-DF2, so their agreement shows little, and RPBE has no dispersion, so it binds large fragments too weakly. A star marks what is adsorbed. Each fragment is alone in its cell on a clean face, where a film that grows is crowded and rough. Energies are electronic, with no zero-point energy unless they say so. The slab is Ir96, with its lowest 64 atoms held, in a cell of 1.03 nm² by 27.5 Å, with a dipole correction. Its k-mesh is 2×2 shifted for structures and 3×3 shifted for energies, which are extrapolated from a Gaussian smearing of 0.2 eV. Each energy had a search for lower electronic states. rev-vdW-DF2's also tested for a magnet, and the other methods have spin only where it found one. Free molecules and solids were relaxed in rev-vdW-DF2 too, in cells and meshes of their own, and each method has one cutoff for them and the slab. Atoms count as bonded within 1.22 times the sum of their covalent radii plus 0.1 Å, and hollows of different stacking aren't told apart. Wavenumbers are with the slab held still, so by the reduced mass the stretch of a bond to one of its atoms is too low, by up to about half where that atom is much the lighter.", "search": "The learned potential PET-MAD relaxed 112 starts, which were made by docking it at random sites. It then tried 64 changes to the lowest. Another learned potential relaxed 144 more starts. DFT relaxed 5 of the proposed structures.", "known_errors": ["Against 9 binding energies of H, O and small molecules on Ru, Rh and Ir, derived from measurements, the mean absolute error was 0.33 eV (29% of the mean size) in rev-vdW-DF2, 0.49 (43%) in r²SCAN+rVV10, 0.33 (29%) in optB88-vdW and 0.29 (25%) in RPBE. In rev-vdW-DF2, all of them were too strong. RPBE's error is mostly that of NH₃ and two alkanes, which it binds too weakly or not at all. In rev-vdW-DF2, 7 differences between them of over 0.2 eV (0.61 on average) were 25% off, and 100% had the right sign. So rev-vdW-DF2 missed our pass mark (0.2 eV and 25%, with differences under 50% off and 85% right in sign). Trends between faces are barely tested. No measured case had a halogen, a precursor or a large ligand, or was on Mo or a compound.", "A random 75 early fragments were searched again, about three times as hard and from another seed. In rev-vdW-DF2 that found a state over 0.1 eV lower (3% of a mean formation energy) in 6 of them, by at most 0.8 eV. The larger ones among them had had about 50 to 65 starts on PET-MAD, where later ones have 112."], "first_starts_that_became_something_else_on_PET-MAD": {"CCH2CN*": 2, "cyclo[C(CH2)CN]*": 1}, "formation_energy_eV": {"reaction": "3 CH4(g) + NH3(g) → CH2CNC* + 6.5 H2(g)", "rev-vdW-DF2": 4.14, "r²SCAN+rVV10": 4.45, "optB88-vdW": 4.27, "RPBE": 5.58, "range": "1.44 eV, 31% of their mean size (0.31 eV without RPBE)", "signs": "agree"}, "in_rev-vdW-DF2": {"bonded": "C to 3 Ir; N to 1 Ir; C to 2 Ir; C to 1 Ir", "bonds_to_the_slab_Å": {"C1–Ir(s)": [1.98, 2.05, 2.12], "N2–Ir(s)": [2.21], "C3–Ir(s)": [2.06, 2.28], "C4–Ir(s)": [2.16]}, "own_bonds_Å": {"C1–N2": 1.37, "N2–C3": 1.41, "C3–C4": 1.47, "C4–H5": 1.09, "C4–H6": 1.1}, "bader_charge_e": -0.64, "bader_charges_e": {"C1": 0.09, "N2": -0.93, "C3": 0.18, "C4": -0.09, "H5": 0.06, "H6": 0.05}, "work_function_eV": {"clean": 5.75, "with_it": 5.51}, "d_band_centre_of_the_bonded_atoms_when_clean_eV": -2.13, "largest_move_of_a_slab_atom_Å": 0.15, "wavenumbers_cm-1": "206 253 308 409 420 459 500 574 608 718 893 982 1054 1097 1162 1393 2975 3055", "poses_and_their_eV_above_it_on_the_structures_mesh": [["C to 3 Ir; N to 1 Ir; C to 2 Ir; C to 1 Ir", 0.0], ["C to 3 Ir; N to 1 Ir; C to 2 Ir; C to 1 Ir", 0.1], ["C to 3 Ir; C to 1 Ir (×2)", 0.44], ["C to 1 Ir (×2); C to 2 Ir", 0.5], ["C to 3 Ir; N to 1 Ir; C to 1 Ir", 0.62]], "structure_Å": "C1 0.00 0.00 1.27; N2 -0.82 -0.73 2.08; C3 -1.01 -2.06 1.68; C4 -2.19 -2.78 2.15; H5 -2.00 -3.77 2.58; H6 -2.89 -2.19 2.76; Ir(s) -1.60 -0.62 0.01; Ir(s) 1.37 -0.70 0.03; Ir(s) -0.11 1.72 0.15; Ir(s) -0.07 -3.01 0.11; Ir(s) -2.88 -3.05 0.12"}, "run_times": ["a search for a fragment's poses with the learned potential PET-MAD (102 atoms): 484 s on 16 vCPUs (AMD EPYC).", "relaxations with a learned potential, and not DFT (102 atoms): 15 s on one shared H100.", "rev-vdW-DF2 relaxation of a slab, 6 runs (96 to 102 atoms): 58 to 184 s each on 16 vCPUs (AMD EPYC, Intel Xeon).", "rev-vdW-DF2 single point on a slab, with a search for lower electronic states, 3 runs (96 to 102 atoms): 30 to 539 s each on 16 vCPUs (AMD EPYC).", "r²SCAN+rVV10 single point on a slab, with a search for lower electronic states, 2 runs (96 to 102 atoms): 206 to 390 s each on 16 vCPUs (AMD EPYC, Intel Xeon).", "optB88-vdW single point on a slab, with a search for lower electronic states, 2 runs (96 to 102 atoms): 52 to 108 s each on 16 vCPUs (AMD EPYC, Intel Xeon).", "RPBE single point on a slab, with a search for lower electronic states, 2 runs (96 to 102 atoms): 39 to 62 s each on 16 vCPUs (AMD EPYC).", "rev-vdW-DF2 force constants of an adsorbate by finite differences in the DFT code (102 atoms): 1,041 s on 16 vCPUs (AMD EPYC)."]}